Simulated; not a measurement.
{"formula": "Y2TiAl3", "space_group": "R-3m", "property": "relaxed structure and formation energy", "method": {"name": "r²SCAN", "program": "dft", "known_error": "On alloys and other crystals with few anions or none in our tests, it missed measured formation enthalpies by 0.05 eV per atom and volumes by 1.5% on average. Its competing phases and elements may have used one too. Put on one zero, their energies agreed within 0.13 meV per atom in nine of ten, but about one magnetic run in fifty ended in another state."}, "notes": ["A learned potential took the relaxation's first steps, and DFT finished it. No distortion of lower symmetry was looked for, except any that an order of spins or orbitals brings, so the crystal may be unstable against one.", "The hull is built from a list of measured and predicted phases of these elements, in the same method. Most of those were relaxed by a learned potential and then loosely by DFT, which in a few left the potential's cell as it was.", "In our tests the cohesive energies of 22 transition metals missed by 0.4 eV per atom on average, and a compound carries its elements' errors in proportion.", "The states at the Fermi level are averaged over about 0.1 eV.", "The formation energy is relative to hcp Y (ferromagnetic in r²SCAN, unlike the real metal; the moments lower that metal by about 40 meV per Y atom), ω-Ti (lower in r²SCAN than its usual form) and fcc Al.", "Our list of phases has no other structure of this formula, so none was compared."], "caution": "Some of these results are doubtful; see the notes after them.", "structure": {"cell": {"a": 5.674, "c": 13.544}, "sites": [["Y", "6c", 0, 0, 0.372], ["Ti", "3a", 0, 0, 0], ["Al", "9d", 0.5, 0, 0.5]], "relaxed_in": "r²SCAN", "before_relaxation": {"source": "a calculated one from the Alexandria database", "space_group": "R-3m", "cell": {"a": 5.681, "c": 13.532}, "sites": [["Y", "6c", 0, 0, 0.3721], ["Ti", "3a", 0, 0, 0], ["Al", "9d", 0.5, 0, 0.5]]}}, "values": {"formation_energy_eV_per_atom": -0.491, "energy_above_hull_meV_per_atom": 0, "cohesive_energy_eV_per_atom": 4.44, "band_gap_eV": 0.0, "states_at_fermi_level_per_eV_per_atom": 0.3, "unenhanced_sommerfeld_coefficient_mJ_per_K2_per_mol_of_atoms": 0.71, "density_g_per_cm3": 4.05, "volume_Å3_per_atom": 20.98, "magnetic_order": "antiferromagnetic", "kind_of_order_is_decided_in_this_method": true, "net_moment_μB_per_formula_unit": 0.0, "dimensions_of_bonding": 3, "is_polar": false, "nearest_neighbours_Å": {"Ti–Al": 2.79, "Y–Al": 3.23}, "neighbours": {"Y": "9 Al (3 at 3.23 and 6 at 3.32 Å), 3 Ti at 3.32 Å and 4 Y (3 at 3.44 and 1 at 3.47 Å)", "Ti": "6 Al at 2.79 Å and 6 Y at 3.32 Å [icosahedron]", "Al": "2 Ti at 2.79 Å, 4 Al at 2.84 Å and 6 Y (2 at 3.23 and 4 at 3.32 Å) [icosahedron]"}, "lowest_mixture_of_other_formulas": [{"formula": "YAl", "space_group": "Pbcm", "share_of_atoms": 0.444, "formation_energy_eV_per_atom": -0.479, "structure_is_by_analogy": true}, {"formula": "YAl2", "space_group": "Fd-3m", "share_of_atoms": 0.333, "formation_energy_eV_per_atom": -0.581, "structure_is_from": "the Materials Project"}, {"formula": "Ti3Al", "space_group": "P6_3/mmc", "share_of_atoms": 0.222, "formation_energy_eV_per_atom": -0.296, "structure_is_from": "the Materials Project"}], "energy_above_that_mixture_meV_per_atom": -18}, "notes_on_the_results": {"notes": ["The relaxed crystal is itself among the listed phases, one from Alexandria.", "Only some starts reach its moments, and DFT often gives such a metal moments that the real one lacks, so this one's may not be real."]}, "run_times": {"relaxation_and_ground_state": ["The learned potential PET-MAD, first guess at the structure, which DFT may not use (6 atoms): 15 s on 4 vCPUs (AMD EPYC).", "r²SCAN single point, 10 runs: from 4 s (6 atoms, 7×7×7 k-mesh, light settings) to 18 s (12 atoms, 392 k-points, spin-polarised) on 4 vCPUs, summing to 76 s.", "r²SCAN single point, 5 runs (spin-polarised, light settings): from 3 s (6 atoms, 7×7×7 k-mesh) to 27 s (12 atoms, 216 k-points) on 16 vCPUs, summing to 59 s.", "r²SCAN relaxation (6 atoms, 7×7×7 k-mesh, 5 steps): 3 s on one H100 GPU.", "r²SCAN relaxation, 2 runs (4 steps): 8 s (6 atoms, 7×7×7 k-mesh) and 11 s (12 atoms, 196 k-points, spin-polarised) on 16 vCPUs (AMD EPYC).", "r²SCAN single point with band energies, 2 runs (12 atoms, 392 k-points, spin-polarised): 11 s (bands at 98 k-points) and 31 s (bands at 301 k-points) on 16 vCPUs (AMD EPYC).", "r²SCAN single point with band energies, 2 runs (12 atoms, 392 k-points, spin-polarised): 18 s (bands at 15 k-points) and 46 s (bands at 33 k-points) on 4 vCPUs (Intel Xeon).", "Together these used 42 vCPU-minutes and 3 s of an H100."]}}